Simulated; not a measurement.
{"formula": "Cs2RbInP2", "space_group": "Ibam", "property": "point defect", "of": {"defect": "In vacancy"}, "method": {"name": "r²SCAN+rVV10 supercell at one k-point, searched from several starting structures in PBEsol, corrected for its size, and set against HSE06's band edges", "program": "VASP 6.6.1, with our DFT code for the band edges and the permittivity, and pydefect 0.10.1 for the correction"}, "notes": ["Charges from +3 to −3 were calculated, in a supercell of 48 atoms whose images lie 10.4 Å apart. There, at one mean-value k-point, away from Γ, VASP relaxed 41 defect structures with PBEsol, and then, with r²SCAN+rVV10, the best at each charge that the defect held. A relaxation stops, often at its first step in the second functional, once it is predicted to gain under 4 meV more in the first or 8 meV in the second, and that gain is counted. One that runs out of steps may have up to 50 meV left. The size correction (after Kumagai and Oba) uses a static permittivity of 9.5 to 14.1 by axis.", "The remaining notes are on the crystal's structure and ground state.", "The gap in r²SCAN+rVV10 is typically 20 to 30% too narrow, by our tests."], "caution": "Some of these results are doubtful; see the notes after them.", "values": {"host_band_gap_eV": 1.55, "stable_charges": null, "transition_levels": [{"charges": "+3/+2", "above_valence_band_eV": 0.12, "below_conduction_band_eV": 1.44}, {"charges": "+2/+1", "above_valence_band_eV": 0.56, "below_conduction_band_eV": 1.0}, {"charges": "+1/0", "above_valence_band_eV": null, "below_conduction_band_eV": null}, {"charges": "0/-2", "above_valence_band_eV": null, "below_conduction_band_eV": null}, {"charges": "-2/-3", "above_valence_band_eV": 1.41, "below_conduction_band_eV": 0.15}], "formation_energy_with_fermi_level_at_valence_band_top_eV": {"+3": 0.54, "+2": 0.66, "+1": 1.21, "0": null, "-1": 3.91, "-2": 4.88, "-3": 6.3}, "formation_energy_with_fermi_level_in_mid_gap_eV": null, "growth_for_these_energies": {"favours_the_defect": "most", "chemical_potentials_from_elements_at_0_K_eV": {"In": -0.66}, "in_equilibrium_with": ["solid Cs₅P₄ from Alexandria", "solid Cs₆InP₃ (structure by analogy)", "solid CsRb₄P₄ from OQMD"]}, "opposite_growth": {"chemical_potentials_from_elements_at_0_K_eV": {"In": -0.28}, "in_equilibrium_with": ["solid Cs₂In₃ from the Materials Project", "solid CsInP (structure by analogy)", "solid RbInP (structure by analogy)"], "adds_to_formation_energy_eV": 0.39}, "unpaired_electrons": {"+3": 0, "+2": 1, "+1": 0, "-2": 1, "-3": 0}, "capture_of_a_carrier": {"charge_before": -2, "captures": "hole", "zero_phonon_line_eV": 0.97, "relaxation_energy_eV": 0.21, "mean_phonon_energy_meV": null, "huang_rhys_factor": null, "classical_barrier_to_nonradiative_capture_eV": null, "emission_peak_if_radiative_eV": 0.76, "emission_width_at_300_K_eV": 0.25}}, "structure": {"cell": {"a": 7.793, "b": 15.658, "c": 6.931}, "sites": [["Cs", "8j", 0.2345, 0.3218, 0], ["Rb", "4a", 0, 0, 0.25], ["In", "4b", 0.5, 0, 0.25], ["P", "8j", 0.1808, 0.5909, 0]], "relaxed_in": "r²SCAN+rVV10", "starting_structure": "a calculated one from the Alexandria database"}, "ground_state": {"method": "r²SCAN+rVV10", "program": "our DFT code", "energy_above_hull_meV_per_atom": 0, "magnetic_order": "none"}, "notes_on_the_results": {"notes": ["Aligned by the mean electrostatic potential, HSE06's valence-band top lies 0.30 eV below r²SCAN+rVV10's, and its conduction-band bottom 0.11 eV above r²SCAN+rVV10's, whose gap is 1.14 eV with the supercell's settings. Unless it is said below, a deep level stays put while those edges move, so its depth changes by that edge's shift.", "The level (0/−2) isn't settled: at a charge of 0, the search for a trapped electron found only one that has at most a quarter of its orbital on any one atom, and whose depth this method can't give. Whatever that state's energy, the charges +1 and −1 cross 1.35 eV above the valence-band top and 0.21 eV below the conduction-band bottom, so the donor level is at least that deep. The charge of −2 may not be stable at all, since the state at a charge of 0 may lie lower.", "At a charge of −3, its 4 nearest P (at first 2.65 Å away) move about 0.4 Å outwards. At a charge of −2, with one unpaired electron and 72% of the atoms' spin on four P, its 4 nearest P (at first 2.65 Å away) move about 0.35 Å outwards. At a charge of +1, one P atom nearby moves 2.7 Å, into the empty site, and then has 3 P at 2.22 to 2.27 Å. At a charge of +2, with one unpaired electron and 44% of the atoms' spin on one In and one P, one P atom nearby moves 2.7 Å, into the empty site, and then has 3 P at 2.24 to 2.27 Å. At a charge of +3, one P atom nearby moves 2.6 Å, into the empty site, and then has 3 P at 2.25 Å.", "At a charge of −2 the defect can capture a hole from the valence-band top, which frees 0.97 eV. The atoms then move, by 2.4 amu^½ Å in mass-weighted distance, and give 0.21 eV to phonons, so the emission peaks at 0.76 eV. Of that relaxation, 0.13 eV is the correction for the cell's size, mostly for the ions' polarisation beyond it. The motion and its forces are only those within the cell. They relax too little within the cell for the phonons' energy to be told from noise, but by a classical estimate the band is 0.25 eV wide at half its height at 300 K. As it came, that energy is 17 meV, for a Huang–Rhys factor of 12.7, which is only for information. The two states' parabolas cross 0.69 eV up, which is the classical barrier to capture without light. Any error in HSE06's gap passes into these energies. This capture is at the level (−1/−2), 0.97 eV above the valence-band top and 0.58 eV below the conduction-band bottom. That isn't among the levels above, since the state at a charge of −1 misses being stable by 0.25 eV where it comes nearest. In that state, with two unpaired electrons and 79% of the atoms' spin on four P, its 4 nearest P (at first 2.65 Å away) move about 0.3 Å outwards. With so little relaxation the barrier can't be told from noise either. In our tests in GaN, this method's emission peaks were 0.15 to 0.9 eV too low.", "At a charge of −1 or above, the vacancy's holes can bond the anions around it in many ways. So further starting structures brought those anions together, or moved one towards the empty site. The most promising new structures, if any, were also relaxed in r²SCAN+rVV10, and count where it finds them clearly lower. A still lower one isn't ruled out. That near the valence-band top, and at so high a charge, (+3/+2) may not lie in the gap at all, given the error of the correction for the cell's size. That near the conduction-band bottom, and at so high a charge, (−2/−3) may not lie in the gap at all, given the error of the correction for the cell's size.", "These further numbers aren't settled. A state at a charge of 0 isn't counted, since a carrier might trap itself more deeply. If it is counted, then by r²SCAN+rVV10's own states, at +3, +2, +1, 0, −1, −2 and −3, (+1/−2) lies 0.33 eV below the conduction-band bottom, and the metastable (+1/0) lies 0.14 eV below the conduction-band bottom. At a charge of 0 the search for a trapped electron found one that is bound by 0.21 eV, but only 15% of it lies on its leading atom. The distortion that traps the electron costs 0.17 eV, so that its light would peak at 1.17 eV.", "There is only a bound on the energy at a charge of 0, so the levels on either side aren't settled, and nor is the energy in mid-gap. With the Fermi level at the conduction-band bottom, Rb on In's site and a distant vacancy of Rb together cost 0.7 eV less, so there this vacancy may turn into such a pair.", "These numbers aren't settled, and are only for information. The charges that came out stable are +3, +2, +1, −2 and −3. With the Fermi level at the valence-band top, the formation energy came out at 2.74 eV or less at a charge of 0. A bound isn't a run's energy, but that of the next charge with a weakly bound carrier added. Counted from the valence-band top, the runs put the level (+1/−2) at 1.23 eV. In mid-gap the formation energy came out at 1.99 eV.", "The size correction reaches 1.7 eV, so the energy at a charge of −3 is less sure. The level (+3/+2) lies inside r²SCAN's own valence band, and would leave the gap if it moved with that edge to HSE06's. Each charge's spin was chosen at a k-point that splits degenerate levels, and in PBEsol unless another came close there, so a higher one may be the true one. At a charge of +1, +2 and +3 it has in effect become P on In's site beside a vacancy of P. No barrier to that change was calculated, so a plain vacancy may persist, with other levels. Only the nearest neighbours are listed, so longer bonds may be left out."], "on_the_method": {"known_error": "This sort of defect wasn't checked systematically, but donors' levels deeper than 0.1 eV were 0.4 eV from measured ones on average, and anion vacancies' 0.6 eV; formation energies were 0.5 eV off for Schottky and Frenkel pairs, nearly all in halides, and a like calculation of neutral oxygen vacancies was 0.8 eV off."}}, "run_times": {"this_property": ["Our DFT code, r²SCAN single point, 2 runs (12 atoms): 11 s (24 k-points) and 16 s (96 k-points) on 4 vCPUs (Intel Xeon).", "Our DFT code, r²SCAN single point with band energies, 3 runs (12 atoms): from 14 s (48 k-points, bands at 4 k-points) to 22 s (24 k-points, bands at 30 k-points) on 4 vCPUs (Intel Xeon), summing to 52 s.", "Our DFT code, HSE06 single point with band energies (12 atoms, 32 k-points, bands at 2 k-points): 1.7 min on 16 vCPUs (AMD EPYC).", "Our DFT code, r²SCAN DFPT Γ-point phonons, permittivity and Born charges with their ground state (12 atoms, 48 k-points, further k-points of its own for the field's response): 43 s on 16 vCPUs (AMD EPYC).", "pydefect, finite-size charge corrections, 60 runs: 2 to 5 s each on 4 vCPUs, summing to 2.9 min.", "Its runs, timed or not, include those on the perfect crystal, and any on an element, but not those behind its hull of competing phases."]}}